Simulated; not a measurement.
{"formula": "La3Ru2Ga9", "space_group": "Immm", "property": "optical response and colour of a metal", "method": {"name": "r²SCAN", "program": "dft", "known_error": "In our tests on 21 metals, its reflectance near 633 nm missed the measured one by 4 percentage points in the median, but by 19 to 28 in copper, TiN and AuAl₂, and in an earlier test by 38 in VN."}, "notes": ["The spectrum is that of independent particles, without local fields or spin–orbit coupling. The free electrons' damping isn't calculated, but taken as 0.1 eV. The transitions between bands are smeared by 0.1 eV, and their lifetimes, which would smooth peaks and dips, are left out.", "A reflectance is a flat surface's at normal incidence, and the colour is that of its mirror reflection in daylight. They and ε are means over polarisations. The film is free-standing and has that mean ε, and the sunlight is AM1.5G. The sphere is far smaller than the wavelength, and a value for a range is a mean over photon energy. The dip is the lowest clear local minimum from 390 to 750 nm, and its place is only rough.", "r²SCAN misplaces the f levels of La, so the transitions from or to them are unreliable.", "The lowest plasmon is taken as the first energy at which ε₁ rises through zero with an ε₂ under 2, or under 5 if that zero is sharp. The strongest peak of energy loss can lie far higher. Over 8 eV ε₁ often grazes zero, so the plasmon can be many eV wide, and another zero could have counted. Its energy hasn't been tested against measurement."], "values": {"unscreened_plasma_energy_of_free_electrons_eV": 1.93, "least_unscreened_plasma_energy_over_polarisations_eV": 1.68, "polarisation_of_plasmon_and_onset": "along a", "lowest_plasmon_eV": 14.12, "interband_onset_eV": null, "reflectance_percent": {"450 nm": 53, "550 nm": 58, "633 nm": 51, "650 nm": 52}, "permittivity_at_633_nm": {"ε1": 6.5, "ε2": 22}, "dip_in_reflectance": {"wavelength_nm": 630, "reflectance_percent": 51}, "interband_ε2": {"0.5 eV": 54, "0.75 eV": 55, "1 eV": 39, "1.25 eV": 33, "1.5 eV": 30, "2 eV": 23, "3 eV": 16, "5 eV": 11}, "colour_CIELAB": {"L*": 80, "a*": -5, "b*": 3, "C*": 6}, "sunlight_absorbed_by_an_opaque_piece_percent": 43, "daylight_through_a_10_nm_film_percent": 17, "width_of_hyperbolic_range_eV": 0.0, "absorption_of_a_small_sphere_in_water_um2_per_um3": {"400 to 700 nm": 13, "700 to 1350 nm": 4.0}, "mean_interband_ε2_from_800_to_2500_nm": 42}, "structure": {"cell": {"a": 4.362, "b": 9.558, "c": 12.897}, "sites": [["La", "2a", 0, 0, 0], ["La", "4i", 0, 0, 0.3005], ["Ru", "4h", 0, 0.1777, 0.5], ["Ga", "2d", 0.5, 0, 0.5], ["Ga", "8l", 0, 0.282, 0.1265], ["Ga", "8l", 0, 0.3583, 0.3485]], "relaxed_in": "r²SCAN", "starting_structure": "a calculated one from the Alexandria database"}, "ground_state": {"method": "r²SCAN", "program": "dft", "energy_above_hull_meV_per_atom": 63, "magnetic_order": "none"}, "notes_on_the_results": {"notes": ["The free electrons' plasma energy is 1.93 eV (2.3 along a, 1.7 along b and 1.7 along c). The plasmon is given for light polarised along a, where the crystal conducts best. That polarisation's ε₁ first rises through zero at 0.26 eV, but with an ε₂ of 70 that is too damped to count as a plasmon. The lowest zero that is sharp, or has little loss, is the plasmon at 14.12 eV.", "Up to 8 eV, the mean ε₂ of the transitions between bands has a local peak of 60 at 0.6 eV. For light polarised along a, the ε₂ of the transitions between bands is already over 1 at 0.3 eV, the lowest energy that is looked at, so no onset is given. A clear window, in which it stays under 1 just above the plasmon, is looked for only where the plasmon lies under 5 eV.", "At 633 nm, depending on the polarisation, it reflects 49% along a, 50% along b and 55% along c, a contrast of 5 points by the unrounded values.", "The absorption of a small sphere of it in water has no strong, clear peak between 0.5 and 5 eV, but rises to 50 μm² per μm³ by 5 eV. The sphere's plasmon needs ε₁ near −3.5 and a small ε₂.", "From 2.77 eV to 3.90 eV, ε₁ is negative for one polarisation and positive for another, and that is the widest of several such stretches. But to count as hyperbolic it has to be larger in size than ε₂ in both, and no such range is 0.05 eV wide. Within that stretch it comes nearest at 3.52 eV, where ε is 1.2 + 12i along a, 4.3 + 14i along b and −4.6 + 14i along c."]}, "run_times": {"this_property": ["r²SCAN single point with independent-particle optics (14 atoms, 288 k-points, 144-point k-mesh for the optics, 216 bands, k·p interpolation between the k-points): 64 s on 16 vCPUs (AMD EPYC)."]}}